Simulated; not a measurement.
{"formula": "BaEu2V2O8", "space_group": "R-3m", "property": "relaxed structure and formation energy", "method": {"name": "r²SCAN", "program": "dft", "known_error": "On oxides and halides in our tests, it missed measured formation enthalpies by 0.07 eV per atom and volumes by 1% on average. Its competing phases and elements may have used any of our builds. Put on one zero, their energies agreed within 0.13 meV per atom in nine of ten, but about one magnetic run in fifty ended in another state."}, "notes": ["A learned potential took the relaxation's first steps, and DFT finished it. No distortion of lower symmetry was looked for, except any that an order of spins or orbitals brings, so the crystal may be unstable against one.", "The hull is built from a list of measured and predicted phases of these elements, in the same method. Most of those were relaxed by a learned potential and then loosely by DFT, which in a few left the potential's cell as it was.", "In our tests the cohesive energies of 22 transition metals missed by 0.4 eV per atom on average, and a compound carries its elements' errors in proportion.", "A label such as O1 counts that element's sites, in the structure's order.", "The formation energy is relative to bcc Ba, distorted bcc Eu (antiferromagnetic in r²SCAN), bcc V and O₂ molecules.", "Our list of phases has no other structure of this formula, so none was compared.", "r²SCAN can make the volume of a compound of divalent Eu 5% too small.", "r²SCAN can choose the wrong magnetic order, or give one to a crystal that really has none."], "caution": "Some of these results are doubtful; see the notes after them.", "values": {"formation_energy_eV_per_atom": -3.115, "energy_above_hull_meV_per_atom": 18, "cohesive_energy_eV_per_atom": 6.07, "band_gap_eV": 0.39, "gap_is_direct": false, "least_direct_gap_eV": 0.43, "density_g_per_cm3": 6.05, "volume_Å3_per_atom": 14.18, "magnetic_order": "ferromagnetic", "kind_of_order_is_decided_in_this_method": true, "net_moment_μB_per_formula_unit": 14.0, "dimensions_of_bonding": 3, "is_polar": false, "nearest_neighbours_Å": {"V–O": 1.72, "Eu–O": 2.46, "Ba–O": 2.7}, "neighbours": {"Ba": "12 O (6 at 2.70 and 6 at 3.25 Å) [distorted BaO₁₂ icosahedron]", "Eu": "10 O (1 at 2.46, 3 at 2.55 and 6 at 2.85 Å)", "V": "4 O at 1.72 Å [VO₄ tetrahedron]", "O1": "1 V at 1.72 Å, 1 Eu at 2.46 Å and 3 Ba at 3.25 Å", "O2": "1 V at 1.72 Å, 3 Eu (1 at 2.55 and 2 at 2.85 Å) and 1 Ba at 2.70 Å"}, "shortest_distances_of_other_pairs_Å": {"Eu–V": 3.43, "Eu–Eu": 3.56, "Ba–V": 3.59, "V–V": 3.68}, "lowest_mixture_of_other_formulas": [{"formula": "Eu2VO5", "space_group": "C2/c", "share_of_atoms": 0.41, "formation_energy_eV_per_atom": -3.15, "structure_is_by_analogy": true}, {"formula": "Ba3V2O8", "space_group": "R-3m", "share_of_atoms": 0.333, "formation_energy_eV_per_atom": -3.145, "structure_is_from": "the Materials Project"}, {"formula": "EuVO3", "space_group": "Pnma", "share_of_atoms": 0.256, "formation_energy_eV_per_atom": -3.09, "structure_is_from": "the Materials Project"}], "energy_above_that_mixture_meV_per_atom": 18}, "structure": {"cell": {"a": 5.615, "c": 20.247}, "sites": [["Ba", "3a", 0, 0, 0], ["Eu", "6c", 0, 0, 0.2027], ["V", "6c", 0, 0, 0.4092], ["O", "6c", 0, 0, 0.3244], ["O", "18h", 0.168, 0.832, 0.1059]], "relaxed_in": "r²SCAN", "before_relaxation": {"source": "a calculated one from the Open Quantum Materials Database", "space_group": "R-3m", "cell": {"a": 5.509, "c": 20.158}, "sites": [["Ba", "3a", 0, 0, 0], ["Eu", "6c", 0, 0, 0.2022], ["V", "6c", 0, 0, 0.4094], ["O", "6c", 0, 0, 0.3229], ["O", "18h", 0.1655, 0.8345, 0.1075]]}}, "notes_on_the_results": {"notes": ["Through its 12 O, Ba shares faces with 8 Eu, and edges with 6 Ba and 6 V. Through its 10 O, Eu shares faces with 4 Ba and 3 Eu, edges with 3 V, and corners with 6 Eu and 4 V. Through its 4 O, V shares edges with 3 Ba and 3 Eu, and corners with 4 Eu.", "Going by its formulas, the lowest mixture of competing phases holds more trivalent Eu than the crystal does. r²SCAN binds that ion too weakly, and so puts the crystal too low against that mixture.", "The band gap is indirect, from a point near k = (0.02, 0.24, 1.44) to the zone-boundary point k = (0.5, 0, 0.5). Both edges of the gap belong to the majority spin. The least direct gap within one spin lies at the zone-boundary point k = (0.5, 0, 0.5). r²SCAN puts europium's filled 4f states too high, so the real gap may be much wider than r²SCAN's. Here k is in the reciprocal axes of the conventional cell."]}, "run_times": {"relaxation_and_ground_state": ["The learned potential PET-OMat, first guess at the structure, which DFT may not use (13 atoms): 9 s on 4 vCPUs (AMD EPYC).", "r²SCAN single point, 11 runs (spin-polarised): from 11 s (13 atoms, 100 k-points, light settings) to 43 s (13 atoms, 245 k-points) on 4 vCPUs (Intel Xeon), summing to 4.2 min.", "r²SCAN single point, 6 runs (spin-polarised): from 7 s (26 atoms, 64 k-points, light settings) to 42 s (52 atoms, 64 k-points, light settings) on 16 vCPUs, summing to 2.0 min.", "r²SCAN relaxation (13 atoms, 108 k-points, spin-polarised, 7 steps): 16 s on 16 vCPUs (Intel Xeon).", "r²SCAN single point with band energies, 3 runs (13 atoms, 242 k-points, spin-polarised): from 21 s (bands at 31 k-points) to 29 s (bands at 92 k-points) on 16 vCPUs (Intel Xeon), summing to 75 s.", "Together these used 73 vCPU-minutes."]}}